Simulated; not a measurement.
{"property": "how strain changes a point defect's energies", "host": "B2 RuAl", "formula": "RuAl", "defect": "Au on a site of Al", "symbol": "Au_Al", "method": "Plane-wave PAW DFT, in a supercell of 128 sites with 6×6×6 k-points, Methfessel–Paxton smearing of 0.2 eV and the defect's own symmetry, at 0 K and without vibrations, dispersion or spin–orbit coupling. It started on that site and was rattled and relaxed, and no other site was searched. PBEsol relaxed the atoms to 0.005 eV/Å without strain, and to 0.01 at each strain of the series. r²SCAN and RPBE each moved the atoms again, without strain. Each method has its own lattice and elastic constants, and its cutoff's middle is 390 eV in PBEsol, 450 eV in r²SCAN and 390 eV in RPBE. Each relaxed cell was searched for lower electronic states of that symmetry. A strained one starts from the unstrained structure and magnetic order, so another form may come lower under strain. Dipoles come from the stress less the perfect supercell's, averaged over the defect's own symmetry.", "known_error": "On about 4×4×4 k-points the main method (PBEsol, or RPBE in Fe, Co and Ni) missed 63 measured volumes of solutes and vacancies in elemental metals by just over 25% of their mean size on average, with every clear sign right, which narrowly fails a mark that was set beforehand. It was worst in iron and for both vacancies that were checked, whose contractions came out about twice the measured ones. No compound was checked. The series' departures from straight lines depend on the k-mesh, and are unsure.", "definitions": "Strain and stress are positive in tension. The conventional cell's a lies along x and its b in the plane of x and y, and tensors are listed as xx, yy, zz, yz, xz and xy. The elastic dipole is minus the formation energy's slope in the strain, with the atoms' chemical potentials fixed. The relaxation volume is that energy's slope in the pressure, where 1 Å³ is 6.24 meV/GPa. It's the crystal's change of volume at a fixed number of sites. An atom's listed neighbours are only its nearest, and may leave out bonds that are over about a tenth longer. Under biaxial strain the crystal is a film on the named plane with a free face, and under uniaxial stress a bar along the named direction with free sides, both by linear elasticity.", "notes": [], "host_crystal": {"space_group": "Pm-3m", "a_b_c_Å": {"PBEsol": [2.976, 2.976, 2.976], "r²SCAN": [2.983, 2.983, 2.983], "RPBE": [3.021, 3.021, 3.021]}, "volume_per_atom_Å3": {"PBEsol": 13.18, "r²SCAN": 13.27, "RPBE": 13.79}, "bulk_modulus_GPa": {"PBEsol": 219, "r²SCAN": 221, "RPBE": 194}, "elastic_constants_in_PBEsol_GPa": {"C11": 337, "C12": 160, "C44": 136}}, "structure_in_PBEsol": {"point_group_within_0.04_Å": "m-3m", "in_words": "One Au has 8 Ru at 2.61 Å, and lies on a site of Al, which in the perfect crystal has 8 neighbours at a mean 2.58 Å.", "nearest_atoms_Å": ["Au 0.00 0.00 0.00", "Ru -1.51 -1.51 -1.51", "Ru -1.51 -1.51 1.51", "Ru 1.51 -1.51 -1.51", "Ru 1.51 -1.51 1.51", "Ru -1.51 1.51 -1.51", "Ru 1.51 1.51 -1.51", "Ru -1.51 1.51 1.51", "Ru 1.51 1.51 1.51"]}, "Bader_charges_and_volumes_in_PBEsol": "Au -0.57 e and 16.0 Å³; the perfect host's Al +1.95 e and 5.3 Å³; the perfect host's Ru -1.95 e and 21.1 Å³", "elastic_dipole_eV": {"PBEsol": [6.4, 6.4, 6.4, 0.0, 0.0, 0.0], "r²SCAN": [6.9, 6.9, 6.9, 0.0, 0.0, 0.0], "RPBE": [6.4, 6.4, 6.4, 0.0, 0.0, 0.0]}, "relaxation_volume_Å3": {"PBEsol": 4.7, "r²SCAN": 5.0, "RPBE": 5.3}, "slopes_of_the_formation_energy": {"meV_per_%_of_biaxial_strain": {"(0 0 1)": {"PBEsol": -67, "r²SCAN": -75, "RPBE": -68}}, "meV_per_%_of_strain_under_uniaxial_stress": {"[1 0 0]": {"PBEsol": -23, "r²SCAN": -26, "RPBE": -23}}}, "agreement_of_the_methods": "Each of the defect's volumes and slopes has 3 methods. Of the 3 that aren't close to zero, they agree on every sign, and their range is a median 11% of the largest size.", "series_in_PBEsol": {"hydrostatic_pressure": {"volume_change_%": [-1.5, 0.0, 1.5], "pressure_GPa": [3.41, 0.0, -3.17], "defect": {"change_in_formation_energy_meV": [100, 0, -93], "mean_distance_from_Au_to_its_8_nearest_Ru_Å": [2.601, 2.614, 2.626]}}, "biaxial_strain_on_(0 0 1)": {"strain_%": [-2.0, -1.0, 0.0, 1.0, 2.0], "stress_GPa": [-7.35, -3.56, 0.0, 3.35, 6.53], "volume_change_per_unit_strain": 1.05, "defect": {"change_in_formation_energy_meV": [130, 66, 0, -68, -136], "mean_distance_from_Au_to_its_8_nearest_Ru_Å": [2.599, 2.607, 2.614, 2.622, 2.633]}}, "uniaxial_stress_along_[1 0 0]": {"strain_%": [-1.0, 0.0, 1.0], "stress_GPa": [-2.4, 0.0, 2.28], "volume_change_per_unit_strain": 0.36, "defect": {"change_in_formation_energy_meV": [22, 0, -24], "mean_distance_from_Au_to_its_8_nearest_Ru_Å": [2.612, 2.614, 2.617]}}}, "run_times": ["PBEsol relaxation, in the DFT code (128 atoms): 18 s on 32 vCPUs (AMD EPYC).", "PBEsol relaxation and search for lower states of the perfect supercell, in the DFT code (128 atoms): 69 s on 32 vCPUs (AMD EPYC).", "PBEsol relaxation and search for lower states, in the DFT code (128 atoms): 406 s on 32 vCPUs (AMD EPYC 9755).", "PBEsol relaxations and searches for lower states under strain of the perfect supercell, in the DFT code, 3 runs (128 atoms): 167 to 805 s each on 32 vCPUs (AMD EPYC).", "PBEsol relaxations and searches for lower states under strain, in the DFT code, 3 runs (128 atoms): 472 to 1,539 s each on 32 vCPUs (AMD EPYC, AMD EPYC 9755, Intel Xeon).", "r²SCAN relaxation and search for lower states of the perfect supercell, in the DFT code (128 atoms): 114 s on 32 vCPUs (AMD EPYC).", "r²SCAN relaxation and search for lower states, in the DFT code (128 atoms): 773 s on 32 vCPUs (AMD EPYC 9755).", "RPBE relaxation and search for lower states of the perfect supercell, in the DFT code (128 atoms): 80 s on 32 vCPUs (AMD EPYC).", "RPBE relaxation and search for lower states, in the DFT code (128 atoms): 326 s on 32 vCPUs (AMD EPYC 9755)."]}